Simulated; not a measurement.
{"formula": "Lu", "space_group": "P6_3/mmc", "property": "the elastic constants, and the bulk, shear and Young's moduli", "method": {"name": "small strains, starting from the crystal as relaxed in optB88-vdW", "program": "VASP 6.6.1", "run_in": "optB88-vdW", "as_run": ["VASP strained the relaxed crystal, in optB88-vdW."], "in_general": "The cell is strained slightly along each independent direction, its atoms are relaxed, and the elastic constants are read from the stresses, in the ground state's own method and magnetic order. The moduli are Hill's means for a dense polycrystal at 0 K. They say how a perfect crystal gives at first, and nothing of when it yields or breaks. Our DFT code, VASP or ABINIT gives the forces and stresses, and our own scripts fit the constants to them. Outside our DFT code they also relax the atoms, and they correct VASP's stress for its cutoff."}, "notes": ["VASP strained the relaxed crystal, in optB88-vdW."], "values": {"bulk_modulus_in_GPa": 50, "shear_modulus_in_GPa": 34, "Young's_modulus_in_GPa": 82}, "structure": {"cell": {"a": 3.473, "c": 5.389}, "sites": [["Lu", "2c", "1/3", "2/3", 0.25]], "relaxed_in": "optB88-vdW", "starting_structure": "a measured one from the Crystallography Open Database"}, "notes_on_the_results": {"notes": ["Elastic constants in GPa (atoms relaxed under strains of about 2%, x along a and y in the plane of a and b): C₁₁ = 95.6, C₁₂ = 29.4, C₁₃ = 25.0, C₃₃ = 100, C₄₄ = 32.4.", "A polycrystal, by Hill's mean: bulk modulus 50.0 GPa, shear modulus 33.7 GPa, Young's modulus 82.5 GPa, Poisson's ratio 0.23."]}, "run_times": {"this_calculation": ["The learned potential PET-OMat, finite-difference Hessian to precondition DFT's relaxation, 4 runs (2 atoms): 1 to 12 s each on 4 vCPUs (Intel Xeon), summing to 25 s.", "VASP, optB88-vdW relaxation in a fixed cell for the elastic constants, 4 runs (2 atoms, 8,640 k-points): from 94 s (1 step) to 19 min (2 steps) on 16 vCPUs, summing to 40 min.", "Together these used 11 vCPU-hours."]}}